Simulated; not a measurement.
{"step": "Ni(dmap)* + H* → Ni* + Hdmap*", "abbreviations": {"Hdmap": "1-dimethylamino-2-propanol, C5H13NO", "dmap": "1-dimethylamino-2-propoxide, C5H12NO"}, "face": "NiAl(110)", "about": "Part of a network of reactions for the thermal atomic layer deposition of NiAl on itself. The slab was cut from the crystal at rev-vdW-DF2's lattice (a = 2.881 Å), and is 6.2 Å thick, with its lowest 50% of atoms held and Al and Ni outermost. In rev-vdW-DF2 it had the lowest surface energy of 8 endings of 5 low-index faces that aren't polar, each in its smallest cell, at chemical potentials midway between those of the film's equilibria with its two neighbouring solids. In rev-vdW-DF2's tests of this slab with Cl, CO and an adatom, a finer k-mesh than the energies' moved an energy of adsorption by up to 0.02 eV (1.2%), a wider cell (where the site was the same) by 0.01 eV (1.1%), and more held layers by 0.04 eV (2.9%), where the percentages are of those energies' mean size.", "method": "Plane-wave PAW DFT in our DFT code. rev-vdW-DF2 made the structures and vibrations, from starts that learned potentials proposed, and r²SCAN+rVV10, optB88-vdW and RPBE are single points on those structures. optB88-vdW is close kin to rev-vdW-DF2, so their agreement shows little, and RPBE has no dispersion, so it binds large fragments too weakly. A star marks what is adsorbed. Each fragment is alone in its cell on a clean face, where a film that grows is crowded and rough. Energies are electronic, with no zero-point energy unless they say so. The slab is Al32Ni32, with its lowest 32 atoms held, in a cell of 0.94 nm² by 25 Å, with a dipole correction. Its k-mesh is 2×2 shifted for structures and 3×3 for energies, which are extrapolated from a Gaussian smearing of 0.2 eV. Each energy had a search for lower electronic states. rev-vdW-DF2's also tested for a magnet, and the other methods have spin only where it found one. Wavenumbers are with the slab held still, so by the reduced mass the stretch of a bond to one of its atoms is too low, by up to about half where that atom is much the lighter. Reactants and products are each at their lowest found, and apart, from runs that aren't among those timed here. Atoms count as bonded within 1.22 times the sum of their covalent radii plus 0.1 Å, and hollows of different stacking aren't told apart.", "search": "The learned potential PET-MAD began 32 scans, and refined the lowest, which it also tried at 24 other places. Another learned potential climbed from 32 copies of the lowest tops. DFT tried 4 of the lowest paths, and a lower one may exist. Moves between sites and conformers are taken to be faster than the step. One calculator jumped between all these structures, which is the likely cause of any warning on its trajectory's energy.", "known_errors": ["Against 15 barriers of small molecules on Ru, Rh, Ir and NiAl, derived from measurements (three are those of functionals that match molecular beams, one of them RPBE), the mean absolute error was 0.41 eV (46% of the mean size) in rev-vdW-DF2, 0.50 (55%) in r²SCAN+rVV10, 0.35 (39%) in optB88-vdW and 0.16 (18%) in RPBE. On average rev-vdW-DF2 put the 7 from the gas 0.56 eV (77%) too low, the 5 splittings on the surface 0.29 eV (31%) too low and the 3 recombinations 0.28 eV (22%) too high. In rev-vdW-DF2, 29 differences between them of over 0.2 eV (0.87 on average) were 58% off, and 86% had the right sign. So rev-vdW-DF2 missed our pass mark (0.2 eV and 25%, with differences under 50% off and 85% right in sign). RPBE met it. Trends between faces are barely tested. No measured case had a halogen, a precursor or a large ligand, or was on Mo or a silicide.", "In all 26 whole reactions that were checked against tabulated enthalpies (of metal halides, carbonyls and RuO₄), all four methods put the way from the gaseous precursor to the film too far uphill, by a mean 1.6 to 1.9 eV a molecule (47% to 57% of the mean size). Their spread doesn't show this error, and how it's shared among the steps is unknown.", "A random 162 steps were searched again on PET-MAD alone, about three times as hard and from another seed. In rev-vdW-DF2 its top was over 0.1 eV lower (about 14% of a typical barrier) in 24, and that much higher in 11. Only 10 of the lower ones were converged saddles that lead to the products, and those were at most 0.5 eV lower.", "As a test of the program alone, VASP made r²SCAN+rVV10 single points on the same structures for 1099 steps of smaller fragments without spin. Its barriers differed from our DFT code's by a mean 0.004 eV (0.6% of their mean size), and by at most 0.03."], "outcome": "The top is a saddle that was converged on DFT's forces, with a negative curvature along its mode. DFT relaxations from its two sides gave the structures before and after it. Those could stop at 0.05 eV/Å, so either may be a shelf and no true minimum.", "top_above_the_reactants_eV": {"rev-vdW-DF2": 1.66, "r²SCAN+rVV10": 1.94, "optB88-vdW": 1.68, "RPBE": 1.86, "range": "0.28 eV, 16% of their mean size (0.28 eV without RPBE)"}, "reaction_energy_eV": {"rev-vdW-DF2": 1.24, "r²SCAN+rVV10": 1.56, "optB88-vdW": 1.24, "RPBE": 0.89, "range": "0.67 eV, 54% of their mean size (0.32 eV without RPBE)", "signs": "agree"}, "rates": {"about": "By transition-state theory, at kT/h over the highest in free energy of the top and the two sides, with no tunnelling, diffusion or count of equivalent paths. Where two fragments meet, a constant is per site, and is to be multiplied by both coverages. The adsorbate's atoms vibrate harmonically on a rigid slab, with imaginary modes and those under 50 cm⁻¹ raised to that, which understates the entropy of what is loosely bound.", "°C": [200, 300, 400], "forward": {"rev-vdW-DF2_zero_point_change_to_the_top_eV": -0.07, "rev-vdW-DF2_prefactor_over_the_top_at_300_°C_per_s": "5.2e+12", "log10_rate_constant_per_s": {"rev-vdW-DF2": [-4.3, -1.3, 0.9], "r²SCAN+rVV10": [-7.3, -3.8, -1.3], "optB88-vdW": [-4.5, -1.4, 0.7], "RPBE": [-6.5, -3.1, -0.7], "range": [3.0, 2.5, 2.2], "range_without_RPBE": [3.0, 2.5, 2.2]}}, "backward": {"rev-vdW-DF2_zero_point_change_to_the_top_eV": -0.18, "rev-vdW-DF2_prefactor_over_the_top_at_300_°C_per_s": "5.2e+11", "log10_rate_constant_per_s": {"rev-vdW-DF2": [9.1, 9.6, 9.9], "r²SCAN+rVV10": [9.5, 9.9, 10.2], "optB88-vdW": [8.9, 9.4, 9.8], "RPBE": [3.2, 4.7, 5.8], "range": [6.3, 5.2, 4.4], "range_without_RPBE": [0.6, 0.5, 0.4]}}}, "in_rev-vdW-DF2": {"apart": {"Ni(dmap)*": "Ni to 2 Al and 2 Ni; O to 1 Al", "H*": "H to 1 Al and 2 Ni", "Ni*": "Ni to 2 Al and 2 Ni", "Hdmap*": "O to 1 Al"}, "along_the_path": {"before": {"eV_against_the_top_on_the_structures_mesh": -1.2, "parting_Ni1–O8_Å": 1.97, "forming_O8–H21_Å": 3.63, "bonded": "Ni to 2 Al and 2 Ni; O to 1 Al; N to 1 Al; H to 1 Al and 2 Ni"}, "top": {"eV_against_the_top_on_the_structures_mesh": 0.0, "parting_Ni1–O8_Å": 2.47, "forming_O8–H21_Å": 1.3, "bonded": "Ni to 2 Al and 2 Ni; O to 1 Al; N to 1 Al; H to 1 Ni"}, "after": {"eV_against_the_top_on_the_structures_mesh": -0.3, "parting_Ni1–O8_Å": 2.77, "forming_O8–H21_Å": 1.0, "bonded": "Ni to 2 Al and 2 Ni; O to 1 Al; N to 1 Al"}}, "at_the_top": {"bonds_to_the_slab_Å": {"Ni1–Ni(s)": [2.3, 2.34], "Ni1–Al(s)": [2.35, 2.48], "O8–Al(s)": [1.99], "N12–Al(s)": [2.28], "H21–Ni(s)": [1.77]}, "own_bonds_Å": {"C2–C6": 1.52, "C6–O8": 1.45, "C6–C9": 1.53, "C9–N12": 1.49, "N12–C13": 1.48, "N12–C17": 1.48}, "bader_charge_e": -1.15, "bader_charges_e": {"Ni1": -0.58, "C2": 0.03, "C6": 0.44, "O8": -1.15, "C9": 0.29, "N12": -1.07, "C13": 0.28, "C17": 0.28}, "work_function_eV": {"clean": 4.89, "with_it": 3.39}, "d_band_centre_of_the_bonded_atoms_when_clean_eV": -1.53, "largest_move_of_a_slab_atom_Å": 0.36, "wavenumbers_cm-1": "1142i 69 70 86 117 126 144 156 181 192 207 214 242 262 279 293 343 412 428 455 505 537 736 819 845 900 913 984 1002 1033 1074 1082 1086 1121 1144 1164 1216 1262 1292 1314 1352 1358 1386 1397 1418 1421 1425 1432 1440 1444 1446 2783 2845 2895 2896 2902 2938 2991 2993 3004 3018 3028 3033", "structure_Å": "Ni1 0.00 0.00 1.41; C2 2.95 -2.22 3.99; H3 3.81 -1.99 4.64; H4 3.06 -3.25 3.62; H5 2.03 -2.17 4.60; C6 2.88 -1.25 2.83; H7 3.81 -1.33 2.21; O8 1.77 -1.63 1.97; C9 2.68 0.21 3.26; H10 1.64 0.51 3.03; H11 2.81 0.29 4.36; N12 3.59 1.20 2.63; C13 3.16 2.54 3.09; H14 3.84 3.31 2.69; H15 2.15 2.75 2.73; H16 3.19 2.58 4.20; C17 4.98 0.97 3.09; H18 5.32 -0.03 2.78; H19 5.64 1.71 2.62; H20 5.03 1.06 4.19; H21 2.05 -2.72 1.33; Al(s) -1.54 1.15 0.04; Al(s) 1.75 -1.12 0.05; Ni(s) 1.11 1.35 -0.15; Ni(s) -0.85 -1.40 -0.20; Al(s) 3.50 1.19 0.35; Ni(s) 2.58 -3.54 -0.15"}}, "run_times": ["a search for a fragment's poses with the learned potential PET-MAD (84 atoms): 597 s on 16 vCPUs (AMD EPYC).", "a search for a step's saddles with the learned potential PET-MAD (85 atoms): 3,171 s on 16 vCPUs (AMD EPYC).", "rev-vdW-DF2 search for a saddle and its ends in our DFT code, with the learned potential PET-MAD choosing the steps, 2 runs (85 atoms): 620 to 1,889 s each on 16 vCPUs (AMD EPYC).", "rev-vdW-DF2 relaxation of a slab in our DFT code (64 atoms): 23 s on 16 vCPUs (AMD EPYC).", "rev-vdW-DF2 single point on a slab in our DFT code, with a search for lower electronic states, 3 runs (64 to 85 atoms): 12 to 242 s each on 16 vCPUs (AMD EPYC).", "r²SCAN+rVV10 single point on a slab in our DFT code, with a search for lower electronic states, 2 runs (64 to 85 atoms): 68 to 130 s each on 16 vCPUs (AMD EPYC).", "optB88-vdW single point on a slab in our DFT code, with a search for lower electronic states, 2 runs (64 to 85 atoms): 25 to 62 s each on 16 vCPUs (AMD EPYC).", "RPBE single point on a slab in our DFT code, with a search for lower electronic states, 2 runs (64 to 85 atoms): 17 to 35 s each on 16 vCPUs (AMD EPYC).", "searches for saddles and their ends with a learned potential, and not DFT (85 atoms): 11 s on one shared H100.", "rev-vdW-DF2 force constants of an adsorbate by finite differences in our DFT code, 4 runs (85 atoms): 441 to 459 s each on 16 vCPUs (AMD EPYC)."]}